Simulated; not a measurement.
{"material": "amorphous Zr₆₁W₃₉", "nominal_atomic_percent": {"W": 39.0, "Zr": 61.0}, "how_its_cells_were_made": "The learned potential PET-MAD-S 1.6 cooled 6 melts of about 100 atoms (starting temperature 2400 to 2800 K) at 19 to 59 K/ps, with its pressure corrected to DFT's, to 45% of their starting temperature, and then to 300 K in a few ps. VASP, in r²SCAN at one k-point, without spin, then relaxed each glass's atoms and volume at 0 K. So fast a quench leaves more disorder than a real glass has, and the composition may really crystallise or unmix.", "cell": "Number 4 of 6. One cell's values scatter about the glass's.", "atoms_in_the_cell": {"W": 39, "Zr": 61}, "structure": {"method": "A learned potential's quench, relaxed in r²SCAN by VASP.", "cubic_cell_side_angstrom": 12.688, "positions_angstrom": {"W": [[12.34, 7.51, 9.57], [9.48, 1.69, 3.37], [3.74, 0.76, 6.7], [3.21, 8.02, 12.68], [4.62, 3.34, 1.89], [5.88, 10.02, 12.64], [10.35, 2.85, 9.78], [0.38, 3.97, 1.25], [1.13, 9.08, 11.45], [6.7, 3.22, 4.24], [6.37, 1.49, 6.22], [2.16, 7.58, 7.04], [2.74, 11.91, 4.77], [1.46, 1.61, 5.24], [10.8, 0.54, 5.46], [8.6, 3.91, 11.17], [1.06, 9.88, 5.75], [1.78, 10.06, 3.2], [7.82, 5.67, 5.12], [3.5, 8.12, 2.7], [3.25, 11.07, 7.54], [2.47, 3.07, 12.6], [11.16, 5.29, 10.33], [11.15, 0.35, 11.53], [3.13, 4.02, 10.21], [7.84, 10.06, 1.94], [11.51, 10.44, 10.25], [6.49, 4.21, 6.85], [1.58, 7.43, 4.42], [11.19, 8.28, 11.77], [4.9, 2.64, 8.37], [9.33, 7.93, 5.94], [8.56, 12.47, 6.59], [7.83, 9.94, 7.0], [10.3, 9.08, 1.47], [10.47, 5.42, 5.29], [6.21, 5.29, 2.87], [8.2, 8.19, 12.67], [6.76, 12.28, 1.14]], "Zr": [[11.81, 3.21, 7.0], [8.86, 11.83, 9.21], [12.54, 12.04, 3.81], [9.94, 12.42, 1.58], [3.83, 5.36, 7.7], [0.51, 0.97, 0.7], [0.97, 12.09, 10.73], [4.8, 8.84, 7.9], [12.14, 7.28, 6.65], [9.36, 5.27, 7.91], [5.87, 12.33, 8.4], [8.54, 1.11, 11.65], [2.66, 10.73, 0.6], [0.83, 5.23, 8.69], [1.93, 2.64, 7.91], [0.95, 9.72, 8.61], [10.52, 6.02, 0.42], [9.18, 10.7, 11.93], [12.27, 10.79, 0.62], [6.95, 7.15, 7.5], [5.67, 7.64, 11.11], [9.22, 10.33, 4.29], [6.2, 4.94, 9.68], [4.23, 5.39, 12.53], [9.24, 4.34, 2.88], [0.83, 12.5, 7.11], [3.8, 9.16, 5.24], [7.36, 5.34, 0.36], [7.23, 2.35, 1.52], [11.13, 0.55, 8.5], [3.73, 10.28, 10.47], [5.54, 2.68, 11.41], [11.95, 2.73, 3.67], [11.68, 8.85, 4.02], [3.29, 0.92, 10.02], [6.99, 9.68, 9.88], [9.76, 8.6, 8.8], [7.56, 12.66, 3.83], [4.57, 6.19, 4.96], [8.87, 7.27, 2.94], [10.61, 2.86, 0.37], [12.08, 5.92, 3.14], [2.55, 5.36, 2.4], [8.71, 6.63, 10.55], [4.11, 0.78, 0.61], [10.98, 10.49, 6.78], [4.92, 10.68, 2.78], [0.64, 8.04, 1.43], [9.08, 2.82, 5.9], [6.04, 12.38, 11.19], [2.2, 2.21, 2.78], [4.0, 3.3, 5.33], [5.86, 7.74, 1.53], [0.96, 5.81, 11.9], [0.29, 2.7, 10.7], [1.29, 4.73, 5.41], [6.64, 8.48, 4.56], [7.78, 2.26, 8.77], [4.79, 1.01, 3.69], [2.84, 7.21, 9.92], [5.7, 11.35, 5.67]]}}, "density": {"method": "The volume that VASP's r²SCAN gave after the learned potential's quench.", "known_error": "Against 31 measured amorphous metals it was 3% high on average, and its root-mean-square error in a change was 9%.", "g_per_cm3": 10.4}, "resistivity": {"method": "Calculated by the Kubo–Greenwood formula, in r²SCAN without spin, by our plane-wave PAW DFT code, at 500 eV on a shifted 3×3×3 mesh. The formula's delta function is broadened to a half-width of 0.1 eV at 1/e of its height. The conductivity is averaged over the axes. The structure is VASP's relaxed one, with no thermal motion, so the temperature enters only by the Fermi function. Spin–orbit coupling, localisation beyond the cell, and a real sample's impurities, voids and surfaces are left out.", "known_error": "It narrowly missed our bar on 93 measured amorphous metals with under 40% of Mn, Fe and Co. It was about 10% low on average, and the root-mean-square error of the logarithm was 26% (32% among films), against 53% for one constant. By a split made afterwards, the 71 that are based on transition metals give 21% against 28%, with 83% of clearly different pairs in the right order, where our bar is 85%. All ten that measure over 300 µΩ cm came out at 0.4 to 0.7 of that. Only one of the 93 held nitrogen, and none was a boride or phosphide of an early transition metal.", "cautions": ["Some of these results are doubtful; see the notes after them."], "at_300_k_microohm_cm": 154.0, "at_other_broadenings_microohm_cm": {"0.05 eV": 164.0, "0.2 eV": 145.0, "0.4 eV": 137.0}, "notes_on_the_results": {"cautions": ["In this cell, the program found no broadening at which the conductivity is level at 300 K.", "Among the checked alloys that were calculated at 100 to 200 µΩ cm, one constant did as well as this method (22%), so a small difference from another such alloy may not be real."]}}, "density_of_states": {"method": "Our sums over the same levels, in r²SCAN without spin, by our plane-wave PAW DFT code, each broadened by exp(−x²/s²) with s = 0.15 eV, and counting both spins.", "known_error": "It wasn't checked against measurements. A measured Sommerfeld coefficient is larger than the bare one, by the electrons' coupling to vibrations and spins.", "at_the_fermi_level_per_ev_and_atom": 0.94}, "run_times": ["r²SCAN ground state and Kubo–Greenwood sums in our DFT code (100 atoms): 379 s on 16 vCPUs (AMD EPYC)."]}